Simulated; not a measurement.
{"material": "amorphous La₁O₁.₀₉N₀.₂₇ on 4H-SiC", "family": "amorphous insulators on GaN and silicon carbide", "design": {"channel": "4H-SiC", "host": "La", "guest": null, "share": 0.5, "nitrogen": 0.2}, "what": "one periodic stack of partly crystallised La₁O₁.₀₉N₀.₂₇ and 4H-SiC(0001), with two interfaces", "formula": "La36C120H24N12O48Si120", "method": "Quenched from the melt with the learned potential PET-MAD, and partly relaxed in r²SCAN with the channel's inner planes held. The barriers use this stack's line-up, HSE06 edges for the channel, and dielectric-dependent PBE0 edges for the vibrating glass. The channel is two mirrored halves, whose backs are capped with hydrogen and face each other across a gap.", "check_against_measurements": {"summary": "Barriers for holes were compared with 18 photoemission values from three groups, mostly of simple oxides on GaN. A change of insulator within one group's values was 0.63 eV off, against 1.03 eV for predicting no change, but among the metal oxides alone it was hardly better than predicting no change. Barriers for electrons failed the same check (1.6 eV off, no better than no change), and oxynitrides, the interface's own dipole and the other properties are unchecked.", "properties": {"barrier for holes": {"bar": "missed, with an error in a change of 0.63 eV, where 0.5 was allowed and predicting no change gives 1.03", "least_change_taken_as_resolved": "0.65 eV"}}, "failed": {"barrier for electrons": "an error in a change of 1.63 eV, against a bar of 0.50 and 1.60 for predicting no change"}}, "known_limit": "Against 12 measured cases on GaN and SiC, ten of this method's conduction edges were within about 0.8 eV, as often high as low. MgO's was about 3 eV too low, and that of an oxide of Al and Ti 1.5 eV too high. So a change in the barrier for electrons between insulators was no better than predicting none.", "caveats": ["By our own rule, a cell is partly crystallised if its cations' strongest Bragg peak is over half a perfect crystal's. Glassy ones have 0.15 to 0.4 of it, and some lie between.", "The hybrid's gaps of these glasses can miss those of real films by about 2 eV either way. Silica's is 9.9 eV against a measured 8.9 (Afanas'ev and Stesmans, 2000), and MgO's barriers on GaN are 2.3 eV for holes and 0.1 for electrons, against a measured 1.2 and 2.8 (Supardan and colleagues, 2019)."], "quench_ps": 13.8, "partly_crystallised": true, "strongest_bragg_peak_of_the_cations": 0.683, "barriers_ev": {"electrons": -0.338, "holes": 0.408}, "r2scan_gap_at_one_k_point_ev": 1.422, "largest_force_left_ev_angstrom": 0.184, "structure_from_learned_potential": {"lattice_angstrom": [[9.228, 5.328, 0.0], [-9.228, 5.328, 0.0], [0.0, 0.0, 46.632]], "sites_fractional": [["Si", 0.0065, 0.4978, 0.5871], ["Si", 0.1608, 0.8333, 0.592], ["Si", 0.999, 0.0191, 0.5838], ["Si", 0.1455, 0.3105, 0.5851], ["Si", 0.3326, 0.6671, 0.5901], ["Si", 0.3336, 0.1663, 0.5884], ["Si", 0.492, 0.4918, 0.5898], ["Si", 0.6662, 0.836, 0.5873], ["Si", 0.5028, 0.0012, 0.5896], ["Si", 0.6759, 0.3379, 0.59], ["Si", 0.8294, 0.6739, 0.5887], ["Si", 0.8549, 0.1665, 0.5847], ["C", 0.1681, 0.6701, 0.5756], ["C", 0.3333, 0.9988, 0.5763], ["C", 0.1748, 0.1665, 0.571], ["C", 0.3231, 0.4915, 0.577], ["C", 0.498, 0.8326, 0.5751], ["C", 0.5039, 0.3317, 0.5758], ["C", 0.6586, 0.6631, 0.5751], ["C", 0.8266, 0.9939, 0.5705], ["C", 0.6762, 0.1683, 0.577], ["C", 0.8389, 0.5067, 0.5759], ["C", 0.9982, 0.8416, 0.5762], ["C", 0.0004, 0.3369, 0.5705], ["Si", 0.1674, 0.6681, 0.5346], ["Si", 0.3329, 0.9992, 0.5348], ["Si", 0.1687, 0.1667, 0.5319], ["Si", 0.3312, 0.4985, 0.5346], ["Si", 0.499, 0.8331, 0.5342], ["Si", 0.5009, 0.3332, 0.5345], ["Si", 0.6649, 0.6656, 0.5342], ["Si", 0.8315, 0.9985, 0.5316], ["Si", 0.6684, 0.167, 0.5345], ["Si", 0.8341, 0.5013, 0.5344], ["Si", 0.0001, 0.8349, 0.5344], ["Si", 0.0001, 0.3344, 0.5316], ["C", 0.1667, 0.5, 0.5203], ["C", 0.3333, 0.8333, 0.5203], ["C", 0.1667, 1.0, 0.5203], ["C", 0.3333, 0.3333, 0.5203], ["C", 0.5, 0.6667, 0.5203], ["C", 0.5, 0.1667, 0.5203], ["C", 0.6667, 0.5, 0.5203], ["C", 0.8333, 0.8333, 0.5203], ["C", 0.6667, 1.0, 0.5203], ["C", 0.8333, 0.3333, 0.5203], ["C", 0.0, 0.6667, 0.5203], ["C", 0.0, 0.1667, 0.5203], ["Si", 0.1667, 0.5, 0.4797], ["Si", 0.3333, 0.8333, 0.4797], ["Si", 0.1667, 1.0, 0.4797], ["Si", 0.3333, 0.3333, 0.4797], ["Si", 0.5, 0.6667, 0.4797], ["Si", 0.5, 0.1667, 0.4797], ["Si", 0.6667, 0.5, 0.4797], ["Si", 0.8333, 0.8333, 0.4797], ["Si", 0.6667, 1.0, 0.4797], ["Si", 0.8333, 0.3333, 0.4797], ["Si", 0.0, 0.6667, 0.4797], ["Si", 0.0, 0.1667, 0.4797], ["C", 0.1667, 0.6667, 0.4662], ["C", 0.3333, 0.0, 0.4662], ["C", 0.1667, 0.1667, 0.4662], ["C", 0.3333, 0.5, 0.4662], ["C", 0.5, 0.8333, 0.4662], ["C", 0.5, 0.3333, 0.4662], ["C", 0.6667, 0.6667, 0.4662], ["C", 0.8333, 0.0, 0.4662], ["C", 0.6667, 0.1667, 0.4662], ["C", 0.8333, 0.5, 0.4662], ["C", 0.0, 0.8333, 0.4662], ["C", 0.0, 0.3333, 0.4662], ["Si", 0.1667, 0.6667, 0.4257], ["Si", 0.3333, 0.0, 0.4257], ["Si", 0.1667, 0.1667, 0.4257], ["Si", 0.3333, 0.5, 0.4257], ["Si", 0.5, 0.8333, 0.4257], ["Si", 0.5, 0.3333, 0.4257], ["Si", 0.6667, 0.6667, 0.4257], ["Si", 0.8333, 0.0, 0.4257], ["Si", 0.6667, 0.1667, 0.4257], ["Si", 0.8333, 0.5, 0.4257], ["Si", 0.0, 0.8333, 0.4257], ["Si", 0.0, 0.3333, 0.4257], ["C", 1.0, 0.5, 0.4123], ["C", 0.1667, 0.8333, 0.4123], ["C", 0.0, 0.0, 0.4123], ["C", 0.1667, 0.3333, 0.4123], ["C", 0.3333, 0.6667, 0.4123], ["C", 0.3333, 0.1667, 0.4123], ["C", 0.5, 0.5, 0.4123], ["C", 0.6667, 0.8333, 0.4123], ["C", 0.5, 1.0, 0.4123], ["C", 0.6667, 0.3333, 0.4123], ["C", 0.8333, 0.6667, 0.4123], ["C", 0.8333, 0.1667, 0.4123], ["Si", 1.0, 0.5, 0.3717], ["Si", 0.1667, 0.8333, 0.3717], ["Si", 0.0, 0.0, 0.3717], ["Si", 0.1667, 0.3333, 0.3717], ["Si", 0.3333, 0.6667, 0.3717], ["Si", 0.3333, 0.1667, 0.3717], ["Si", 0.5, 0.5, 0.3717], ["Si", 0.6667, 0.8333, 0.3717], ["Si", 0.5, 1.0, 0.3717], ["Si", 0.6667, 0.3333, 0.3717], ["Si", 0.8333, 0.6667, 0.3717], ["Si", 0.8333, 0.1667, 0.3717], ["C", 0.1667, 0.6667, 0.3582], ["C", 0.3333, 0.0, 0.3582], ["C", 0.1667, 0.1667, 0.3582], ["C", 0.3333, 0.5, 0.3582], ["C", 0.5, 0.8333, 0.3582], ["C", 0.5, 0.3333, 0.3582], ["C", 0.6667, 0.6667, 0.3582], ["C", 0.8333, 0.0, 0.3582], ["C", 0.6667, 0.1667, 0.3582], ["C", 0.8333, 0.5, 0.3582], ["C", 0.0, 0.8333, 0.3582], ["C", 0.0, 0.3333, 0.3582], ["H", 0.1667, 0.6667, 0.3352], ["H", 0.3333, 0.0, 0.3352], ["H", 0.1667, 0.1667, 0.3352], ["H", 0.3333, 0.5, 0.3352], ["H", 0.5, 0.8333, 0.3352], ["H", 0.5, 0.3333, 0.3352], ["H", 0.6667, 0.6667, 0.3352], ["H", 0.8333, 0.0, 0.3352], ["H", 0.6667, 0.1667, 0.3352], ["H", 0.8333, 0.5, 0.3352], ["H", 0.0, 0.8333, 0.3352], ["H", 0.0, 0.3333, 0.3352], ["Si", 0.0049, 0.5055, 0.0006], ["Si", 0.1592, 0.8301, 0.0005], ["Si", 0.9956, 0.9968, 0.999], ["Si", 0.1714, 0.3397, 0.9979], ["Si", 0.3342, 0.6747, 0.0], ["Si", 0.3333, 0.1652, 0.9983], ["Si", 0.5085, 0.5021, 0.9966], ["Si", 0.6669, 0.8346, 0.0007], ["Si", 0.5056, 0.0037, 0.9994], ["Si", 0.671, 0.3349, 0.9998], ["Si", 0.8347, 0.6673, 0.0058], ["Si", 0.8377, 0.1702, 0.999], ["C", 0.1678, 0.6698, 0.0147], ["C", 0.3334, 0.9988, 0.0123], ["C", 0.1661, 0.1673, 0.0116], ["C", 0.3391, 0.5051, 0.0115], ["C", 0.5023, 0.8369, 0.0138], ["C", 0.501, 0.333, 0.0122], ["C", 0.6665, 0.6676, 0.0141], ["C", 0.8338, 0.002, 0.0133], ["C", 0.6707, 0.169, 0.0134], ["C", 0.8354, 0.4999, 0.0146], ["C", 0.9998, 0.8367, 0.0152], ["C", 0.0038, 0.3363, 0.0129], ["Si", 0.1671, 0.6672, 0.0544], ["Si", 0.3336, 1.0, 0.0534], ["Si", 0.1666, 0.167, 0.053], ["Si", 0.3345, 0.5006, 0.0529], ["Si", 0.5003, 0.8341, 0.054], ["Si", 0.4996, 0.3332, 0.0532], ["Si", 0.666, 0.6664, 0.0544], ["Si", 0.8336, 0.0007, 0.0538], ["Si", 0.6673, 0.1668, 0.0538], ["Si", 0.8335, 0.4997, 0.0548], ["Si", 0.0001, 0.8342, 0.055], ["Si", 0.0009, 0.3336, 0.0535], ["C", 0.1667, 0.5, 0.0674], ["C", 0.3333, 0.8333, 0.0674], ["C", 0.1667, 1.0, 0.0674], ["C", 0.3333, 0.3333, 0.0674], ["C", 0.5, 0.6667, 0.0674], ["C", 0.5, 0.1667, 0.0674], ["C", 0.6667, 0.5, 0.0674], ["C", 0.8333, 0.8333, 0.0674], ["C", 0.6667, 1.0, 0.0674], ["C", 0.8333, 0.3333, 0.0674], ["C", 0.0, 0.6667, 0.0674], ["C", 0.0, 0.1667, 0.0674], ["Si", 0.1667, 0.5, 0.108], ["Si", 0.3333, 0.8333, 0.108], ["Si", 0.1667, 1.0, 0.108], ["Si", 0.3333, 0.3333, 0.108], ["Si", 0.5, 0.6667, 0.108], ["Si", 0.5, 0.1667, 0.108], ["Si", 0.6667, 0.5, 0.108], ["Si", 0.8333, 0.8333, 0.108], ["Si", 0.6667, 1.0, 0.108], ["Si", 0.8333, 0.3333, 0.108], ["Si", 0.0, 0.6667, 0.108], ["Si", 0.0, 0.1667, 0.108], ["C", 0.1667, 0.6667, 0.1215], ["C", 0.3333, 0.0, 0.1215], ["C", 0.1667, 0.1667, 0.1215], ["C", 0.3333, 0.5, 0.1215], ["C", 0.5, 0.8333, 0.1215], ["C", 0.5, 0.3333, 0.1215], ["C", 0.6667, 0.6667, 0.1215], ["C", 0.8333, 0.0, 0.1215], ["C", 0.6667, 0.1667, 0.1215], ["C", 0.8333, 0.5, 0.1215], ["C", 0.0, 0.8333, 0.1215], ["C", 0.0, 0.3333, 0.1215], ["Si", 0.1667, 0.6667, 0.162], ["Si", 0.3333, 0.0, 0.162], ["Si", 0.1667, 0.1667, 0.162], ["Si", 0.3333, 0.5, 0.162], ["Si", 0.5, 0.8333, 0.162], ["Si", 0.5, 0.3333, 0.162], ["Si", 0.6667, 0.6667, 0.162], ["Si", 0.8333, 0.0, 0.162], ["Si", 0.6667, 0.1667, 0.162], ["Si", 0.8333, 0.5, 0.162], ["Si", 0.0, 0.8333, 0.162], ["Si", 0.0, 0.3333, 0.162], ["C", 1.0, 0.5, 0.1754], ["C", 0.1667, 0.8333, 0.1754], ["C", 0.0, 0.0, 0.1754], ["C", 0.1667, 0.3333, 0.1754], ["C", 0.3333, 0.6667, 0.1754], ["C", 0.3333, 0.1667, 0.1754], ["C", 0.5, 0.5, 0.1754], ["C", 0.6667, 0.8333, 0.1754], ["C", 0.5, 1.0, 0.1754], ["C", 0.6667, 0.3333, 0.1754], ["C", 0.8333, 0.6667, 0.1754], ["C", 0.8333, 0.1667, 0.1754], ["Si", 1.0, 0.5, 0.216], ["Si", 0.1667, 0.8333, 0.216], ["Si", 0.0, 0.0, 0.216], ["Si", 0.1667, 0.3333, 0.216], ["Si", 0.3333, 0.6667, 0.216], ["Si", 0.3333, 0.1667, 0.216], ["Si", 0.5, 0.5, 0.216], ["Si", 0.6667, 0.8333, 0.216], ["Si", 0.5, 1.0, 0.216], ["Si", 0.6667, 0.3333, 0.216], ["Si", 0.8333, 0.6667, 0.216], ["Si", 0.8333, 0.1667, 0.216], ["C", 0.1667, 0.6667, 0.2295], ["C", 0.3333, 0.0, 0.2295], ["C", 0.1667, 0.1667, 0.2295], ["C", 0.3333, 0.5, 0.2295], ["C", 0.5, 0.8333, 0.2295], ["C", 0.5, 0.3333, 0.2295], ["C", 0.6667, 0.6667, 0.2295], ["C", 0.8333, 0.0, 0.2295], ["C", 0.6667, 0.1667, 0.2295], ["C", 0.8333, 0.5, 0.2295], ["C", 0.0, 0.8333, 0.2295], ["C", 0.0, 0.3333, 0.2295], ["H", 0.1667, 0.6667, 0.2524], ["H", 0.3333, 0.0, 0.2524], ["H", 0.1667, 0.1667, 0.2524], ["H", 0.3333, 0.5, 0.2524], ["H", 0.5, 0.8333, 0.2524], ["H", 0.5, 0.3333, 0.2524], ["H", 0.6667, 0.6667, 0.2524], ["H", 0.8333, 0.0, 0.2524], ["H", 0.6667, 0.1667, 0.2524], ["H", 0.8333, 0.5, 0.2524], ["H", 0.0, 0.8333, 0.2524], ["H", 0.0, 0.3333, 0.2524], ["La", 0.3279, 0.8525, 0.6572], ["La", 0.7483, 0.5306, 0.7272], ["O", 0.5169, 0.0081, 0.9643], ["O", 0.2754, 0.0451, 0.9018], ["O", 0.1794, 0.3491, 0.9626], ["La", 0.1256, 0.6064, 0.7283], ["O", 0.2699, 0.0349, 0.6799], ["O", 0.7611, 0.5079, 0.9123], ["La", 0.89, 0.377, 0.9307], ["La", 0.5199, 0.2702, 0.6621], ["N", 0.1414, 0.8243, 0.6286], ["La", 0.9858, 0.741, 0.802], ["La", 0.5769, 0.1219, 0.728], ["N", 0.1364, 0.197, 0.8412], ["O", 0.6911, 0.8659, 0.6217], ["O", 0.6882, 0.3417, 0.9653], ["La", 0.3097, 0.8934, 0.9362], ["N", 0.0006, 0.1626, 0.6105], ["La", 0.7726, 0.5024, 0.8617], ["La", 0.0921, 0.1035, 0.7913], ["La", 0.3534, 0.3814, 0.7315], ["La", 0.4262, 0.1923, 0.8044], ["N", 0.5392, 0.514, 0.9602], ["O", 0.1739, 0.435, 0.7444], ["La", 0.9382, 0.2187, 0.8616], ["La", 0.3456, 0.8475, 0.7915], ["O", 0.682, 0.0142, 0.8459], ["O", 0.5848, 0.6009, 0.7422], ["O", 0.6932, 0.349, 0.625], ["O", 0.0175, 0.4651, 0.6213], ["La", 0.6953, 0.9909, 0.9299], ["O", 0.6383, 0.7394, 0.9103], ["O", 0.6662, 0.8266, 0.9659], ["O", 0.9896, 0.7278, 0.729], ["La", 0.7297, 0.9933, 0.7937], ["O", 0.4766, 0.4802, 0.6248], ["La", 0.8297, 0.3564, 0.788], ["La", 0.6196, 0.6703, 0.6551], ["La", 0.1924, 0.4504, 0.7978], ["O", 0.955, 0.222, 0.7853], ["O", 0.3307, 0.6968, 0.9655], ["La", 0.1115, 0.9659, 0.863], ["O", 0.1265, 0.8168, 0.9664], ["N", 0.6279, 0.1503, 0.6811], ["O", 0.5952, 0.1412, 0.7847], ["La", 0.182, 0.6476, 0.8653], ["O", 0.3981, 0.5527, 0.6894], ["O", 0.8196, 0.6835, 0.6237], ["O", 0.9792, 0.976, 0.9642], ["O", 0.7274, 0.0199, 0.7414], ["La", 0.3658, 0.3889, 0.8577], ["La", 0.3894, 0.5748, 0.933], ["N", 0.2975, 0.9516, 0.8339], ["O", 0.5242, 0.2819, 0.8498], ["La", 0.1012, 0.044, 0.6502], ["N", 0.3687, 0.3741, 0.7875], ["O", 0.5116, 0.2956, 0.7205], ["O", 0.3549, 0.8562, 0.7308], ["O", 0.8609, 0.3817, 0.7362], ["N", 0.4011, 0.8098, 0.8944], ["La", 0.1318, 0.1572, 0.9318], ["La", 0.7807, 0.6982, 0.9414], ["O", 0.5184, 0.7796, 0.7796], ["O", 0.51, 0.0078, 0.6248], ["La", 0.4922, 0.0539, 0.8687], ["La", 0.2003, 0.4449, 0.6556], ["O", 0.1289, 0.6307, 0.783], ["O", 0.6722, 0.8756, 0.6825], ["O", 0.8429, 0.1718, 0.9638], ["La", 0.5799, 0.7725, 0.8639], ["La", 0.7547, 0.0805, 0.6532], ["O", 0.0069, 0.5179, 0.9664], ["O", 0.3304, 0.1573, 0.963], ["O", 0.6199, 0.5873, 0.8461], ["N", 0.9894, 0.7171, 0.8527], ["O", 0.3116, 0.171, 0.6234], ["La", 0.5477, 0.7834, 0.7249], ["O", 0.9149, 0.402, 0.8344], ["O", 0.3411, 0.6726, 0.6254], ["O", 0.7147, 0.5287, 0.6781], ["La", 0.9599, 0.2062, 0.7248], ["O", 0.6634, 0.1819, 0.9074], ["N", 0.8772, 0.8881, 0.8], ["La", 0.5229, 0.306, 0.9299], ["O", 0.9231, 0.0756, 0.9025], ["O", 0.129, 0.1401, 0.7396], ["La", 0.5878, 0.6061, 0.7946], ["N", 0.0399, 0.2072, 0.6764], ["O", 0.0563, 0.429, 0.8921], ["La", 0.1786, 0.9614, 0.7266], ["O", 0.133, 0.6072, 0.6777], ["N", 0.3409, 0.5964, 0.8381], ["O", 0.2319, 0.9825, 0.7755], ["O", 0.765, 0.5343, 0.7861], ["La", 0.923, 0.5746, 0.6498], ["O", 0.3493, 0.3652, 0.9075]]}, "structure_after_r2scan": {"lattice_angstrom": [[9.228, 5.328, 0.0], [-9.228, 5.328, 0.0], [0.0, 0.0, 46.632]], "sites_fractional": [["Si", 0.006, 0.4959, 0.5867], ["Si", 0.161, 0.8318, 0.5918], ["Si", 0.9977, 0.0182, 0.5832], ["Si", 0.1448, 0.3101, 0.5845], ["Si", 0.3327, 0.6667, 0.5896], ["Si", 0.3339, 0.1653, 0.5881], ["Si", 0.4899, 0.4901, 0.5895], ["Si", 0.6654, 0.8348, 0.5872], ["Si", 0.502, 0.0006, 0.5896], ["Si", 0.6751, 0.3362, 0.5899], ["Si", 0.8292, 0.6725, 0.5886], ["Si", 0.8535, 0.1658, 0.5843], ["C", 0.1675, 0.6687, 0.5754], ["C", 0.3329, 0.9979, 0.576], ["C", 0.1747, 0.1657, 0.5711], ["C", 0.3234, 0.4919, 0.5764], ["C", 0.4981, 0.8326, 0.5749], ["C", 0.5035, 0.3312, 0.5757], ["C", 0.6584, 0.6622, 0.5752], ["C", 0.825, 0.9925, 0.5704], ["C", 0.6746, 0.1673, 0.5767], ["C", 0.8383, 0.5053, 0.5759], ["C", 0.9981, 0.8403, 0.5761], ["C", 0.9996, 0.3358, 0.5701], ["Si", 0.1674, 0.6679, 0.5346], ["Si", 0.3329, 0.9989, 0.5349], ["Si", 0.169, 0.1666, 0.532], ["Si", 0.3306, 0.498, 0.5345], ["Si", 0.499, 0.833, 0.5343], ["Si", 0.501, 0.3329, 0.5346], ["Si", 0.6646, 0.6653, 0.5343], ["Si", 0.8311, 0.998, 0.5316], ["Si", 0.6686, 0.1667, 0.5346], ["Si", 0.8341, 0.5012, 0.5345], ["Si", 0.0002, 0.8352, 0.5344], ["Si", 1.0, 0.3344, 0.5314], ["C", 0.1667, 0.5, 0.5203], ["C", 0.3333, 0.8333, 0.5203], ["C", 0.1667, 1.0, 0.5203], ["C", 0.3333, 0.3333, 0.5203], ["C", 0.5, 0.6667, 0.5203], ["C", 0.5, 0.1667, 0.5203], ["C", 0.6667, 0.5, 0.5203], ["C", 0.8333, 0.8333, 0.5203], ["C", 0.6667, 1.0, 0.5203], ["C", 0.8333, 0.3333, 0.5203], ["C", 0.0, 0.6667, 0.5203], ["C", 0.0, 0.1667, 0.5203], ["Si", 0.1667, 0.5, 0.4797], ["Si", 0.3333, 0.8333, 0.4797], ["Si", 0.1667, 1.0, 0.4797], ["Si", 0.3333, 0.3333, 0.4797], ["Si", 0.5, 0.6667, 0.4797], ["Si", 0.5, 0.1667, 0.4797], ["Si", 0.6667, 0.5, 0.4797], ["Si", 0.8333, 0.8333, 0.4797], ["Si", 0.6667, 1.0, 0.4797], ["Si", 0.8333, 0.3333, 0.4797], ["Si", 0.0, 0.6667, 0.4797], ["Si", 0.0, 0.1667, 0.4797], ["C", 0.1667, 0.6667, 0.4662], ["C", 0.3333, 0.0, 0.4662], ["C", 0.1667, 0.1667, 0.4662], ["C", 0.3333, 0.5, 0.4662], ["C", 0.5, 0.8333, 0.4662], ["C", 0.5, 0.3333, 0.4662], ["C", 0.6667, 0.6667, 0.4662], ["C", 0.8333, 0.0, 0.4662], ["C", 0.6667, 0.1667, 0.4662], ["C", 0.8333, 0.5, 0.4662], ["C", 0.0, 0.8333, 0.4662], ["C", 0.0, 0.3333, 0.4662], ["Si", 0.1667, 0.6667, 0.4257], ["Si", 0.3333, 0.0, 0.4257], ["Si", 0.1667, 0.1667, 0.4257], ["Si", 0.3333, 0.5, 0.4257], ["Si", 0.5, 0.8333, 0.4257], ["Si", 0.5, 0.3333, 0.4257], ["Si", 0.6667, 0.6667, 0.4257], ["Si", 0.8333, 0.0, 0.4257], ["Si", 0.6667, 0.1667, 0.4257], ["Si", 0.8333, 0.5, 0.4257], ["Si", 0.0, 0.8333, 0.4257], ["Si", 0.0, 0.3333, 0.4257], ["C", 1.0, 0.5, 0.4123], ["C", 0.1667, 0.8333, 0.4123], ["C", 0.0, 0.0, 0.4123], ["C", 0.1667, 0.3333, 0.4123], ["C", 0.3333, 0.6667, 0.4123], ["C", 0.3333, 0.1667, 0.4123], ["C", 0.5, 0.5, 0.4123], ["C", 0.6667, 0.8333, 0.4123], ["C", 0.5, 1.0, 0.4123], ["C", 0.6667, 0.3333, 0.4123], ["C", 0.8333, 0.6667, 0.4123], ["C", 0.8333, 0.1667, 0.4123], ["Si", 1.0, 0.5, 0.3717], ["Si", 0.1667, 0.8333, 0.3717], ["Si", 0.0, 0.0, 0.3717], ["Si", 0.1667, 0.3333, 0.3717], ["Si", 0.3333, 0.6667, 0.3717], ["Si", 0.3333, 0.1667, 0.3717], ["Si", 0.5, 0.5, 0.3717], ["Si", 0.6667, 0.8333, 0.3717], ["Si", 0.5, 1.0, 0.3717], ["Si", 0.6667, 0.3333, 0.3717], ["Si", 0.8333, 0.6667, 0.3717], ["Si", 0.8333, 0.1667, 0.3717], ["C", 0.1667, 0.6667, 0.3582], ["C", 0.3333, 0.0, 0.3582], ["C", 0.1667, 0.1667, 0.3582], ["C", 0.3333, 0.5, 0.3582], ["C", 0.5, 0.8333, 0.3582], ["C", 0.5, 0.3333, 0.3582], ["C", 0.6667, 0.6667, 0.3582], ["C", 0.8333, 0.0, 0.3582], ["C", 0.6667, 0.1667, 0.3582], ["C", 0.8333, 0.5, 0.3582], ["C", 0.0, 0.8333, 0.3582], ["C", 0.0, 0.3333, 0.3582], ["H", 0.1667, 0.6667, 0.3352], ["H", 0.3333, 0.0, 0.3352], ["H", 0.1667, 0.1667, 0.3352], ["H", 0.3333, 0.5, 0.3352], ["H", 0.5, 0.8333, 0.3352], ["H", 0.5, 0.3333, 0.3352], ["H", 0.6667, 0.6667, 0.3352], ["H", 0.8333, 0.0, 0.3352], ["H", 0.6667, 0.1667, 0.3352], ["H", 0.8333, 0.5, 0.3352], ["H", 0.0, 0.8333, 0.3352], ["H", 0.0, 0.3333, 0.3352], ["Si", 0.0041, 0.5044, 0.0001], ["Si", 0.1597, 0.8286, 0.0003], ["Si", 0.9931, 0.9961, 0.999], ["Si", 0.1685, 0.3371, 0.9978], ["Si", 0.3327, 0.672, 0.9999], ["Si", 0.3306, 0.1626, 0.9984], ["Si", 0.5047, 0.4974, 0.9968], ["Si", 0.6653, 0.8346, 0.0008], ["Si", 0.503, 0.0014, 0.9993], ["Si", 0.667, 0.3309, 0.9999], ["Si", 0.8344, 0.6659, 0.0105], ["Si", 0.8345, 0.1675, 0.9992], ["C", 0.1664, 0.6678, 0.0145], ["C", 0.3317, 0.9974, 0.0124], ["C", 0.1642, 0.1656, 0.0116], ["C", 0.3371, 0.5028, 0.0115], ["C", 0.5003, 0.8347, 0.0139], ["C", 0.4987, 0.3303, 0.0124], ["C", 0.6662, 0.6659, 0.0137], ["C", 0.8321, 0.0005, 0.0136], ["C", 0.6683, 0.1668, 0.0135], ["C", 0.8334, 0.4982, 0.0143], ["C", 0.9991, 0.8352, 0.015], ["C", 0.0016, 0.3349, 0.0127], ["Si", 0.1673, 0.6668, 0.0541], ["Si", 0.3336, 0.9994, 0.0533], ["Si", 0.166, 0.1669, 0.0529], ["Si", 0.3338, 0.4998, 0.0527], ["Si", 0.5, 0.8342, 0.0539], ["Si", 0.4987, 0.332, 0.0531], ["Si", 0.6653, 0.6662, 0.0549], ["Si", 0.8333, 0.001, 0.0538], ["Si", 0.6663, 0.166, 0.0537], ["Si", 0.8332, 0.4985, 0.0552], ["Si", 0.0008, 0.8349, 0.0554], ["Si", 0.0009, 0.3336, 0.0533], ["C", 0.1667, 0.5, 0.0674], ["C", 0.3333, 0.8333, 0.0674], ["C", 0.1667, 1.0, 0.0674], ["C", 0.3333, 0.3333, 0.0674], ["C", 0.5, 0.6667, 0.0674], ["C", 0.5, 0.1667, 0.0674], ["C", 0.6667, 0.5, 0.0674], ["C", 0.8333, 0.8333, 0.0674], ["C", 0.6667, 1.0, 0.0674], ["C", 0.8333, 0.3333, 0.0674], ["C", 0.0, 0.6667, 0.0674], ["C", 0.0, 0.1667, 0.0674], ["Si", 0.1667, 0.5, 0.108], ["Si", 0.3333, 0.8333, 0.108], ["Si", 0.1667, 1.0, 0.108], ["Si", 0.3333, 0.3333, 0.108], ["Si", 0.5, 0.6667, 0.108], ["Si", 0.5, 0.1667, 0.108], ["Si", 0.6667, 0.5, 0.108], ["Si", 0.8333, 0.8333, 0.108], ["Si", 0.6667, 1.0, 0.108], ["Si", 0.8333, 0.3333, 0.108], ["Si", 0.0, 0.6667, 0.108], ["Si", 0.0, 0.1667, 0.108], ["C", 0.1667, 0.6667, 0.1215], ["C", 0.3333, 0.0, 0.1215], ["C", 0.1667, 0.1667, 0.1215], ["C", 0.3333, 0.5, 0.1215], ["C", 0.5, 0.8333, 0.1215], ["C", 0.5, 0.3333, 0.1215], ["C", 0.6667, 0.6667, 0.1215], ["C", 0.8333, 0.0, 0.1215], ["C", 0.6667, 0.1667, 0.1215], ["C", 0.8333, 0.5, 0.1215], ["C", 0.0, 0.8333, 0.1215], ["C", 0.0, 0.3333, 0.1215], ["Si", 0.1667, 0.6667, 0.162], ["Si", 0.3333, 0.0, 0.162], ["Si", 0.1667, 0.1667, 0.162], ["Si", 0.3333, 0.5, 0.162], ["Si", 0.5, 0.8333, 0.162], ["Si", 0.5, 0.3333, 0.162], ["Si", 0.6667, 0.6667, 0.162], ["Si", 0.8333, 0.0, 0.162], ["Si", 0.6667, 0.1667, 0.162], ["Si", 0.8333, 0.5, 0.162], ["Si", 0.0, 0.8333, 0.162], ["Si", 0.0, 0.3333, 0.162], ["C", 1.0, 0.5, 0.1754], ["C", 0.1667, 0.8333, 0.1754], ["C", 0.0, 0.0, 0.1754], ["C", 0.1667, 0.3333, 0.1754], ["C", 0.3333, 0.6667, 0.1754], ["C", 0.3333, 0.1667, 0.1754], ["C", 0.5, 0.5, 0.1754], ["C", 0.6667, 0.8333, 0.1754], ["C", 0.5, 1.0, 0.1754], ["C", 0.6667, 0.3333, 0.1754], ["C", 0.8333, 0.6667, 0.1754], ["C", 0.8333, 0.1667, 0.1754], ["Si", 1.0, 0.5, 0.216], ["Si", 0.1667, 0.8333, 0.216], ["Si", 0.0, 0.0, 0.216], ["Si", 0.1667, 0.3333, 0.216], ["Si", 0.3333, 0.6667, 0.216], ["Si", 0.3333, 0.1667, 0.216], ["Si", 0.5, 0.5, 0.216], ["Si", 0.6667, 0.8333, 0.216], ["Si", 0.5, 1.0, 0.216], ["Si", 0.6667, 0.3333, 0.216], ["Si", 0.8333, 0.6667, 0.216], ["Si", 0.8333, 0.1667, 0.216], ["C", 0.1667, 0.6667, 0.2295], ["C", 0.3333, 0.0, 0.2295], ["C", 0.1667, 0.1667, 0.2295], ["C", 0.3333, 0.5, 0.2295], ["C", 0.5, 0.8333, 0.2295], ["C", 0.5, 0.3333, 0.2295], ["C", 0.6667, 0.6667, 0.2295], ["C", 0.8333, 0.0, 0.2295], ["C", 0.6667, 0.1667, 0.2295], ["C", 0.8333, 0.5, 0.2295], ["C", 0.0, 0.8333, 0.2295], ["C", 0.0, 0.3333, 0.2295], ["H", 0.1667, 0.6667, 0.2524], ["H", 0.3333, 0.0, 0.2524], ["H", 0.1667, 0.1667, 0.2524], ["H", 0.3333, 0.5, 0.2524], ["H", 0.5, 0.8333, 0.2524], ["H", 0.5, 0.3333, 0.2524], ["H", 0.6667, 0.6667, 0.2524], ["H", 0.8333, 0.0, 0.2524], ["H", 0.6667, 0.1667, 0.2524], ["H", 0.8333, 0.5, 0.2524], ["H", 0.0, 0.8333, 0.2524], ["H", 0.0, 0.3333, 0.2524], ["La", 0.329, 0.8474, 0.6571], ["La", 0.7471, 0.5197, 0.7261], ["O", 0.5115, 0.0044, 0.9642], ["O", 0.2841, 0.0406, 0.9008], ["O", 0.1746, 0.3442, 0.9625], ["La", 0.1278, 0.5971, 0.7267], ["O", 0.2685, 0.0297, 0.6791], ["O", 0.7564, 0.4973, 0.9133], ["La", 0.8845, 0.3633, 0.9316], ["La", 0.5202, 0.2542, 0.6619], ["N", 0.1419, 0.8226, 0.6284], ["La", 0.9607, 0.7043, 0.8042], ["La", 0.5639, 0.1082, 0.7297], ["N", 0.1345, 0.1893, 0.8422], ["O", 0.6892, 0.8623, 0.6218], ["O", 0.6852, 0.3378, 0.9655], ["La", 0.3076, 0.8836, 0.9356], ["N", 0.9984, 0.1615, 0.6093], ["La", 0.772, 0.4932, 0.8637], ["La", 0.1141, 0.0964, 0.7913], ["La", 0.3519, 0.3732, 0.7309], ["La", 0.4661, 0.2157, 0.8021], ["N", 0.5356, 0.5083, 0.9607], ["O", 0.1702, 0.4236, 0.7449], ["La", 0.9372, 0.2101, 0.8607], ["La", 0.3489, 0.8525, 0.7887], ["O", 0.6825, 0.9984, 0.8457], ["O", 0.5839, 0.5921, 0.7419], ["O", 0.693, 0.3451, 0.6249], ["O", 0.0164, 0.4611, 0.6208], ["La", 0.6915, 0.9813, 0.9299], ["O", 0.6462, 0.7321, 0.9107], ["O", 0.6628, 0.8219, 0.9662], ["O", 0.9891, 0.7165, 0.726], ["La", 0.7392, 0.9782, 0.7928], ["O", 0.4686, 0.4755, 0.6244], ["La", 0.8489, 0.3489, 0.7858], ["La", 0.6207, 0.6601, 0.6543], ["La", 0.1927, 0.4472, 0.7983], ["O", 0.9622, 0.2009, 0.7861], ["O", 0.3287, 0.6908, 0.9652], ["La", 0.1233, 0.9621, 0.8612], ["O", 0.1269, 0.8178, 0.9663], ["N", 0.6138, 0.1201, 0.6823], ["O", 0.6225, 0.1369, 0.7863], ["La", 0.1765, 0.6312, 0.8654], ["O", 0.4004, 0.5536, 0.6894], ["O", 0.8209, 0.6825, 0.6236], ["O", 0.9756, 0.9723, 0.9643], ["O", 0.7243, 0.0117, 0.7415], ["La", 0.364, 0.3734, 0.8576], ["La", 0.3857, 0.5668, 0.933], ["N", 0.3017, 0.967, 0.8299], ["O", 0.5362, 0.2775, 0.8507], ["La", 0.1006, 0.0364, 0.6492], ["N", 0.3687, 0.3701, 0.7873], ["O", 0.5145, 0.2922, 0.7182], ["O", 0.3513, 0.8387, 0.7274], ["O", 0.8648, 0.3758, 0.735], ["N", 0.3999, 0.7955, 0.8948], ["La", 0.127, 0.1516, 0.932], ["La", 0.7707, 0.6831, 0.9434], ["O", 0.5138, 0.7717, 0.7793], ["O", 0.5081, 0.0075, 0.6247], ["La", 0.4954, 0.0464, 0.8672], ["La", 0.2023, 0.4426, 0.6542], ["O", 0.1314, 0.6356, 0.7822], ["O", 0.7016, 0.8666, 0.6831], ["O", 0.837, 0.1651, 0.9642], ["La", 0.5761, 0.7571, 0.8645], ["La", 0.758, 0.0683, 0.6543], ["O", 0.0016, 0.5172, 0.9659], ["O", 0.3263, 0.1542, 0.9631], ["O", 0.626, 0.5811, 0.8451], ["N", 0.9898, 0.7086, 0.8539], ["O", 0.312, 0.1683, 0.6232], ["La", 0.5522, 0.7765, 0.7231], ["O", 0.9426, 0.4083, 0.832], ["O", 0.3415, 0.6712, 0.6249], ["O", 0.7149, 0.5184, 0.6771], ["La", 0.9568, 0.1917, 0.7243], ["O", 0.6507, 0.1709, 0.9072], ["N", 0.8992, 0.8802, 0.7962], ["La", 0.5168, 0.2903, 0.9298], ["O", 0.9178, 0.0898, 0.9045], ["O", 0.1265, 0.1292, 0.7389], ["La", 0.5791, 0.5953, 0.794], ["N", 0.0413, 0.2051, 0.6758], ["O", 0.0433, 0.4229, 0.892], ["La", 0.175, 0.9524, 0.7249], ["O", 0.133, 0.6008, 0.6763], ["N", 0.3383, 0.5777, 0.8393], ["O", 0.3106, 0.034, 0.7669], ["O", 0.7351, 0.4901, 0.7875], ["La", 0.9253, 0.5725, 0.6493], ["O", 0.3444, 0.3565, 0.9075]]}, "definitions": "The barrier for holes is the channel's valence edge less the insulator's, and that for electrons is the insulator's conduction edge less the channel's. By our own rule, the glass's valence edge passes over one filled level for every 20 anions, which in oxides usually puts it 0.2 to 0.7 eV under the highest, and with nitrogen can put it further. Its conduction edge passes over up to as many empty levels that are spread over fewer than ten atoms.", "run_times": ["r²SCAN and HSE06 on the channel's crystal (8 atoms): 8 s on 16 vCPUs (Intel Xeon).", "melt, quench and vibrations of the glass with PET-MAD, 6 runs (92 atoms): 1,346 to 2,414 s each on 4 vCPUs (AMD EPYC).", "r²SCAN relaxation of the glass in the DFT code, 6 runs (92 atoms): 142 to 926 s each on 16 vCPUs (AMD EPYC, Intel Xeon).", "levels of the glass in the DFT code, once with HSE06 and twice with dielectric-dependent PBE0, 6 runs (92 atoms): 283 to 610 s each on 16 vCPUs (AMD EPYC, Intel Xeon).", "melt and quench of the insulator on the channel with PET-MAD, 10 runs (264 atoms): 1,027 to 1,614 s each on 16 vCPUs (AMD EPYC).", "r²SCAN relaxation of the stack in the DFT code, 10 runs (360 atoms): 288 to 1,242 s each on 16 vCPUs (AMD EPYC, Intel Xeon)."]}